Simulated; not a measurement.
{"material": "amorphous SiO₂/largely crystalline HfO₂ with an oxide layer of 50% Nd and 50% W", "family": "dipole layers between amorphous silica and largely crystalline hafnia", "design": {"dopant": "W", "codopant": "Nd", "share": 50}, "added_cations_1e14_per_cm2": {"Nd": 3.63, "W": 3.63}, "method": "Learned potentials made this structure. NEP89 quenched the two films, and PET-MAD relaxed them, and then, with every mass set to 25 u, melted the middle of the stack at 5000 K, held it at 3200 K for 4.5 ps, cooled it to 1400 K in 9 ps and then to 100 K, and relaxed it. r²SCAN in our DFT code at 500 eV (PAW, Γ point, dipole correction) then relaxed it for up to 12 steps, towards 0.12 eV/Å. Atoms tagged 0 stayed where the potentials put them, and those tagged 2 moved as one body. The undoped stacks' and crystalline oxides' values were calculated beforehand in our DFT code, with the same PAW files. A threshold shift is the vacuum step of a blank, which is the same stack with a layer of HfO₂, less this stack's. The learned potential is poor for open 4f shells, so it melted La in place of Nd, and only the DFT relaxation tells the two apart. There Nd is trivalent, with its 4f electrons held in the core, so their levels are left out of the gap.", "check_against_measurements": "This method missed its check: for six elements, differences between mean shifts were 0.32 V off, where 0.25 was allowed and predicting no change gives 0.44. That supports a large change's direction, and not its size. The other quantities are unchecked. No measured shift was compared for Nd. No measured shift was compared for W.", "limits": "There is no silicon channel, gate metal or fixed charge, and the layer was put at the interface by hand. The potentials have no explicit long-range electrostatics. PET-MAD's energies favour large dipoles more than r²SCAN's do, so it probably exaggerates differences between layers. The slab's free faces can set its gap. The melt's height is fixed by an assumed volume for each oxide, which the added thickness mostly repeats.", "note": "This is one small glass. Its step scatters from glass to glass by 0.6 to 1.2 V, depending on the layer, so only the mean of many is a prediction. A state's shares are as our DFT code divides it among the atoms, and another division would give other shares.", "caution": "Some of these results are doubtful; see the notes after them.", "zero_of_the_shifts": "The blank only adds HfO₂ to HfO₂, which should shift nothing, yet its vacuum step lies 0.26 ± 0.05 V from that of the stack with no layer, for an unknown cause. So the zero of these shifts is unsure by about that much, and those from the blank were mostly more negative than the measured ones.", "threshold_shift_of_all_cells_V": {"mean": -0.322, "standard_error": 0.081, "cells": 128, "mean_from_the_stack_with_no_layer": -0.058}, "r2SCAN": {"vacuum_step_hafnia_less_silica_eV": -1.558, "slab_gap_eV": 3.328, "highest_filled_state_shares": {"O": 0.96, "Si": 0.04, "Hf": 0.0, "W": 0.0, "Nd": 0.01}, "lowest_empty_state_shares": {"O": 0.39, "Si": 0.0, "Hf": 0.05, "W": 0.51, "Nd": 0.04}, "threshold_shift_V": 0.065, "largest_force_left_eV_per_angstrom": 0.113, "dopants": {"Nd": {"effective_coordination_number": 6.0, "oxygen_bond_angstrom": 2.406, "share_of_its_oxygens_on_Si": 0.21, "share_of_its_oxygens_on_Hf": 0.46}, "W": {"effective_coordination_number": 4.15, "oxygen_bond_angstrom": 1.805, "share_of_its_oxygens_on_Si": 0.12, "share_of_its_oxygens_on_Hf": 0.41}}, "Si_O_Si_bridges": 46, "oxygens_on_one_Si": 5, "O_O_bonds": 0}, "HSE06_on_that_structure": {"vacuum_step_hafnia_less_silica_eV": -1.679, "slab_gap_eV": 4.51}, "structure_from_the_learned_potentials": {"cell_angstrom": [10.5, 10.5, 30.0], "elements": "O Si Si O O Si Si O O Si O O Si O O O O O Si O O O O O O O O O Si O O Si O O O Si Si O O O Si O O O Si O O Si O O Si Si Si O Si O O O O Si O O Si Si Si O Si Si O O O O Hf Hf O Hf Hf O O O Hf Hf O O O O O O O O O O Hf O O O Hf Hf Hf O O O O O O Hf O Hf O O O O O O O O O Hf Hf Hf O O O Hf O O O Hf O O Hf Hf Hf O O Hf O O Hf O O Hf O Hf W O O O O O O O O O O O Nd W Nd O O Nd Nd O W O W O O O", "tags": "10001011111010010011000010101010111011110000100001011100011010100010011012111211221212221212222112122111222112121122222121111112121121222211112211111111111111111111111111", "positions_angstrom": [[10.352, 0.288, 9.752], [2.773, 7.508, 6.074], [5.548, 6.995, 6.878], [3.584, 1.217, 7.819], [2.449, 1.159, 10.224], [3.217, 6.475, 8.584], [10.473, 4.176, 10.202], [0.354, 4.365, 13.782], [4.425, 10.097, 9.588], [4.586, 9.253, 10.96], [8.191, 2.498, 9.224], [2.497, 7.604, 7.674], [1.258, 3.81, 12.595], [8.548, 8.969, 5.916], [0.393, 4.509, 6.653], [0.97, 10.391, 11.882], [6.854, 7.806, 7.39], [10.115, 5.268, 9.016], [3.798, 1.09, 9.381], [3.703, 1.31, 14.735], [9.142, 8.653, 8.486], [6.147, 5.694, 6.116], [2.276, 0.732, 5.687], [8.913, 0.657, 7.453], [1.076, 4.741, 11.252], [10.33, 0.14, 5.309], [0.995, 2.216, 12.233], [8.212, 4.478, 7.36], [0.881, 1.28, 10.671], [4.796, 1.503, 5.537], [9.135, 3.97, 11.155], [2.027, 4.667, 6.606], [2.972, 6.849, 10.142], [7.202, 9.098, 15.289], [6.654, 4.1, 10.468], [0.05, 9.358, 8.907], [5.345, 3.799, 9.569], [5.656, 10.194, 11.788], [8.086, 10.063, 12.416], [5.248, 7.756, 10.811], [6.69, 4.342, 6.817], [7.545, 0.778, 5.193], [4.416, 7.71, 5.922], [2.776, 3.269, 6.197], [7.085, 0.332, 11.343], [5.593, 3.934, 7.959], [2.401, 5.958, 5.638], [9.656, 5.201, 7.468], [9.346, 6.672, 6.857], [7.402, 1.893, 11.686], [8.824, 0.057, 5.921], [3.71, 5.177, 13.664], [1.477, 8.843, 11.512], [0.902, 8.491, 10.009], [1.202, 10.078, 6.014], [2.55, 5.073, 8.094], [4.798, 6.534, 8.238], [2.735, 6.307, 14.439], [4.784, 2.308, 9.873], [6.364, 1.635, 5.95], [4.428, 4.956, 10.199], [6.475, 1.238, 7.532], [7.877, 3.101, 10.696], [3.366, 1.736, 6.304], [7.773, 1.135, 8.515], [0.888, 9.844, 7.604], [4.321, 6.402, 10.949], [8.456, 7.984, 7.182], [6.737, 3.186, 5.705], [4.361, 6.076, 12.511], [7.379, 0.119, 9.762], [1.851, 8.677, 5.421], [4.527, 3.133, 20.608], [4.576, 2.199, 24.381], [8.119, 4.709, 19.179], [8.204, 3.292, 20.627], [1.038, 8.436, 20.629], [2.825, 1.05, 24.806], [6.298, 5.664, 17.234], [4.367, 1.849, 18.948], [2.823, 10.116, 23.278], [6.328, 10.115, 23.276], [1.019, 9.973, 19.229], [4.576, 3.452, 22.8], [4.886, 7.609, 16.052], [6.328, 8.742, 24.746], [9.826, 8.741, 24.758], [8.087, 8.704, 22.795], [1.26, 7.25, 16.36], [2.823, 6.303, 24.807], [4.808, 6.952, 19.684], [4.576, 0.727, 22.991], [9.823, 4.861, 23.282], [8.075, 5.98, 22.987], [6.327, 1.05, 24.804], [8.428, 9.842, 19.009], [6.355, 5.656, 19.351], [4.575, 7.449, 24.378], [2.897, 5.975, 19.482], [1.067, 8.703, 22.795], [8.078, 3.454, 22.798], [9.786, 9.88, 21.166], [6.311, 4.733, 21.137], [0.026, 4.388, 16.696], [1.075, 0.73, 22.989], [2.822, 4.863, 23.285], [4.574, 5.977, 22.992], [1.049, 3.398, 20.683], [2.694, 2.078, 20.776], [6.327, 3.491, 24.753], [0.828, 2.069, 18.732], [8.078, 0.73, 22.986], [2.752, 7.349, 21.037], [1.405, 4.494, 18.946], [1.074, 3.452, 22.802], [2.821, 8.742, 24.746], [6.325, 6.302, 24.805], [8.078, 2.197, 24.38], [6.325, 4.864, 23.282], [4.644, 4.626, 16.774], [4.576, 8.702, 22.795], [3.321, 6.121, 17.368], [2.77, 9.882, 21.154], [8.206, 8.631, 20.582], [8.37, 1.982, 19.01], [6.325, 9.495, 21.022], [9.905, 4.57, 21.141], [8.077, 7.449, 24.378], [9.742, 7.389, 20.47], [9.821, 3.489, 24.756], [9.862, 0.699, 19.534], [2.798, 0.559, 19.375], [1.072, 7.45, 24.379], [2.866, 4.62, 21.103], [9.822, 6.298, 24.807], [9.826, 10.111, 23.28], [9.825, 1.046, 24.807], [1.073, 5.978, 22.991], [4.406, 8.598, 20.734], [0.626, 1.888, 15.923], [4.639, 4.467, 18.993], [6.921, 7.549, 16.816], [2.825, 3.492, 24.757], [1.074, 2.196, 24.384], [3.019, 7.455, 15.876], [9.956, 2.065, 20.985], [1.371, 7.205, 19.03], [4.737, 4.749, 14.795], [6.339, 2.217, 20.721], [5.387, 2.75, 16.674], [8.681, 6.958, 16.348], [9.936, 9.547, 14.605], [8.502, 7.424, 13.442], [2.765, 9.105, 15.273], [0.986, 7.901, 12.704], [3.138, 9.075, 11.675], [6.392, 0.668, 18.936], [8.375, 9.082, 13.946], [0.082, 6.496, 14.385], [0.439, 2.687, 9.79], [2.82, 3.428, 16.666], [1.541, 0.395, 14.143], [9.934, 6.134, 18.353], [4.297, 9.728, 19.119], [4.218, 1.337, 16.427], [2.829, 3.974, 13.072], [1.107, 3.073, 17.139], [7.322, 7.482, 18.878], [2.706, 0.747, 17.258], [5.386, 0.065, 16.693]]}, "structure_after_r2SCAN": {"cell_angstrom": [10.5, 10.5, 30.0], "elements": "O Si Si O O Si Si O O Si O O Si O O O O O Si O O O O O O O O O Si O O Si O O O Si Si O O O Si O O O Si O O Si O O Si Si Si O Si O O O O Si O O Si Si Si O Si Si O O O O Hf Hf O Hf Hf O O O Hf Hf O O O O O O O O O O Hf O O O Hf Hf Hf O O O O O O Hf O Hf O O O O O O O O O Hf Hf Hf O O O Hf O O O Hf O O Hf Hf Hf O O Hf O O Hf O O Hf O Hf W O O O O O O O O O O O Nd W Nd O O Nd Nd O W O W O O O", "tags": "10001011111010010011000010101010111011110000100001011100011010100010011012111211221212221212222112122111222112121122222121111112121121222211112211111111111111111111111111", "positions_angstrom": [[10.341, 0.276, 9.756], [2.773, 7.508, 6.074], [5.548, 6.995, 6.878], [3.584, 1.217, 7.819], [2.456, 1.135, 10.197], [3.217, 6.475, 8.584], [10.476, 4.154, 10.178], [0.505, 4.341, 13.737], [4.45, 10.103, 9.562], [4.617, 9.259, 10.928], [8.189, 2.498, 9.22], [2.497, 7.604, 7.674], [1.354, 3.782, 12.519], [8.548, 8.969, 5.916], [0.393, 4.509, 6.653], [0.997, 10.364, 11.858], [6.854, 7.806, 7.39], [10.115, 5.268, 9.016], [3.811, 1.087, 9.374], [3.784, 1.238, 14.585], [9.142, 8.653, 8.486], [6.147, 5.694, 6.116], [2.276, 0.732, 5.687], [8.913, 0.657, 7.453], [1.106, 4.715, 11.192], [10.33, 0.14, 5.309], [1.054, 2.189, 12.196], [8.212, 4.478, 7.36], [0.895, 1.26, 10.657], [4.796, 1.503, 5.537], [9.15, 3.954, 11.148], [2.027, 4.667, 6.606], [2.995, 6.85, 10.142], [7.28, 9.033, 15.13], [6.661, 4.096, 10.466], [0.05, 9.358, 8.907], [5.354, 3.79, 9.567], [5.673, 10.198, 11.776], [8.15, 10.035, 12.313], [5.296, 7.78, 10.728], [6.69, 4.342, 6.817], [7.545, 0.778, 5.193], [4.416, 7.71, 5.922], [2.776, 3.269, 6.197], [7.1, 0.33, 11.322], [5.593, 3.934, 7.959], [2.401, 5.958, 5.638], [9.656, 5.201, 7.468], [9.346, 6.672, 6.857], [7.408, 1.885, 11.677], [8.824, 0.057, 5.921], [3.79, 5.166, 13.522], [1.511, 8.818, 11.481], [0.926, 8.487, 9.98], [1.202, 10.078, 6.014], [2.55, 5.073, 8.094], [4.798, 6.534, 8.238], [2.756, 6.248, 14.287], [4.792, 2.302, 9.876], [6.364, 1.635, 5.95], [4.441, 4.959, 10.172], [6.475, 1.238, 7.532], [7.882, 3.098, 10.695], [3.366, 1.736, 6.304], [7.773, 1.135, 8.515], [0.888, 9.844, 7.604], [4.384, 6.423, 10.888], [8.456, 7.984, 7.182], [6.737, 3.186, 5.705], [4.481, 6.13, 12.45], [7.38, 0.114, 9.743], [1.851, 8.677, 5.421], [4.522, 3.077, 20.358], [4.584, 2.146, 24.128], [8.16, 4.682, 18.954], [8.195, 3.247, 20.38], [1.04, 8.414, 20.376], [2.833, 0.997, 24.553], [6.318, 5.619, 17.023], [4.389, 1.794, 18.682], [2.83, 10.063, 23.025], [6.336, 10.061, 23.024], [1.017, 9.963, 18.98], [4.583, 3.398, 22.547], [4.914, 7.546, 15.817], [6.336, 8.689, 24.494], [9.834, 8.688, 24.505], [8.094, 8.65, 22.542], [1.283, 7.199, 16.179], [2.831, 6.25, 24.554], [4.846, 6.884, 19.519], [4.584, 0.674, 22.738], [9.831, 4.808, 23.03], [8.083, 5.926, 22.734], [6.334, 0.996, 24.552], [8.411, 9.793, 18.749], [6.378, 5.598, 19.113], [4.583, 7.396, 24.125], [2.902, 5.944, 19.265], [1.075, 8.65, 22.542], [8.086, 3.4, 22.545], [9.777, 9.847, 20.903], [6.336, 4.663, 20.892], [-0.023, 4.381, 16.498], [1.082, 0.677, 22.736], [2.83, 4.809, 23.032], [4.582, 5.923, 22.739], [1.04, 3.361, 20.431], [2.678, 2.037, 20.491], [6.335, 3.438, 24.5], [0.759, 2.076, 18.433], [8.085, 0.677, 22.733], [2.753, 7.322, 20.803], [1.395, 4.495, 18.716], [1.082, 3.399, 22.549], [2.829, 8.689, 24.493], [6.333, 6.248, 24.552], [8.085, 2.144, 24.127], [6.333, 4.81, 23.029], [4.66, 4.579, 16.582], [4.584, 8.648, 22.542], [3.367, 6.121, 17.197], [2.777, 9.845, 20.905], [8.221, 8.583, 20.33], [8.311, 1.928, 18.789], [6.333, 9.481, 20.76], [9.913, 4.527, 20.899], [8.085, 7.396, 24.125], [9.75, 7.352, 20.21], [9.829, 3.436, 24.503], [9.841, 0.666, 19.258], [2.808, 0.504, 19.119], [1.08, 7.397, 24.126], [2.873, 4.571, 20.864], [9.83, 6.244, 24.554], [9.833, 10.058, 23.027], [9.833, 0.993, 24.554], [1.081, 5.925, 22.738], [4.411, 8.548, 20.495], [0.658, 1.903, 15.622], [4.654, 4.415, 18.769], [6.982, 7.485, 16.611], [2.833, 3.439, 24.504], [1.082, 2.143, 24.131], [3.05, 7.424, 15.7], [9.957, 2.018, 20.718], [1.384, 7.188, 18.803], [4.822, 4.71, 14.628], [6.318, 2.153, 20.512], [5.427, 2.728, 16.468], [8.746, 6.877, 16.183], [10.022, 9.597, 14.524], [8.665, 7.412, 13.314], [2.789, 9.07, 15.097], [1.025, 7.87, 12.663], [3.171, 9.069, 11.646], [6.385, 0.581, 18.819], [8.495, 9.064, 13.828], [0.135, 6.446, 14.284], [0.436, 2.662, 9.768], [2.815, 3.448, 16.463], [1.606, 0.349, 14.054], [9.969, 6.085, 18.146], [4.293, 9.662, 18.873], [4.295, 1.29, 16.278], [2.949, 3.961, 12.886], [1.091, 3.073, 16.868], [7.342, 7.426, 18.662], [2.713, 0.73, 17.029], [5.472, 0.028, 16.574]]}, "notes_on_the_results": {"known_limit": "Where our DFT code holds a lanthanide's 4f shell in the core, it uses pslibrary's PAW files with an added f projector. That projector was set by agreement with VASP, so a repeat in VASP isn't wholly independent. "}, "run_times": ["melt and quench of 2 cells with the learned potential PET-MAD, 64 runs (170 atoms): 2,180 to 5,684 s each on 4 vCPUs (AMD EPYC, Intel Xeon).", "r²SCAN relaxation in our DFT code, 128 runs (170 atoms): 143 to 1,262 s each on 16 vCPUs (AMD EPYC, Intel Xeon).", "HSE06 single point in our DFT code, 4 runs (170 atoms): 430 to 771 s each on 16 vCPUs (AMD EPYC, Intel Xeon)."]}